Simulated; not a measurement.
{"fragment": "H2", "formula": "H2", "covered_by": "hfac*, 4 in the cell, or 2.2 a nm²", "abbreviations": {"hfac": "hexafluoroacetylacetonate, C5HO2F6"}, "face": "Rh(211)", "about": "Part of a network of reactions for the thermal atomic layer deposition of Rh on itself. The slab was cut from the crystal at rev-vdW-DF2's lattice (a = 3.811 Å), and is 8.4 Å thick, with its lowest 50% of atoms held. It has (111) terraces three atoms wide, between (100) steps. In rev-vdW-DF2's tests of this slab with Cl, CO and an adatom, a finer k-mesh than the energies' moved an energy of adsorption by up to 0.02 eV (1.3%), a wider cell (where the site was the same) by 0.006 eV (0.4%), and more held layers by 0.03 eV (1.7%), where the percentages are of those energies' mean size. The clean slab has no moment in rev-vdW-DF2, but r²SCAN+rVV10 has a magnetic state that is 2 meV an atom lower, which isn't used.", "method": "Plane-wave PAW DFT in our DFT code. rev-vdW-DF2 made the structures and vibrations, from starts that learned potentials proposed, and r²SCAN+rVV10, optB88-vdW and RPBE are single points on those structures. optB88-vdW is close kin to rev-vdW-DF2, so their agreement shows little. RPBE has no dispersion, so it binds large fragments too weakly, to the slab and to each other. A star marks what is adsorbed. Energies are electronic, with no zero-point energy unless they say so. PET-MAD ran with D3 dispersion. The slab is Rh120, with its lowest 60 atoms held, in a cell of 1.78 nm² by 27.5 Å, with a dipole correction. Its k-mesh is 2×2 shifted for structures and 2×2 shifted for energies, which are extrapolated from a Gaussian smearing of 0.2 eV. Each energy had a search for lower electronic states. rev-vdW-DF2's also tested for a magnet, and the other methods have spin only where it found one. In a bond or a structure the slab's atoms are marked (s) and the layer's (l), and z is from the slab's highest atom under the layer alone. Atoms count as bonded within 1.22 times the sum of their covalent radii plus 0.1 Å, and hollows of different stacking aren't told apart. Wavenumbers are with the slab held still, so by the reduced mass the stretch of a bond to one of its atoms is too low, by up to about half where that atom is much the lighter. The layer is held still too, so the stretch of a heavy atom's bond to one of its light atoms can be several times too low. The layer's copies are spectators, and whatever the equation names is added to them. Every structure has that same count, which stay whole on the slab but are arranged anew, and its energy is taken against the layer alone, as its own search arranged it, which needn't be the lowest way. What is added can squeeze the spectators into the rest of a small cell, which can cost more than on a wide face at this coverage. Only a metal atom that is added, bare or in a complex, may bond to spectators, and not if one of its ligands is their like. Any other bond to one counts as another species, and so as another step. Whether such a layer would form, or last at a process's temperature, isn't tested here.", "the_layer_alone_in_rev-vdW-DF2": {"copies_by_their_bonds": {"C to 1 Rh (×2); O to 1 Rh (×2)": 4}}, "known_errors": ["Against 9 binding energies of H, O and small molecules on Ru, Rh and Ir, derived from measurements, the mean absolute error was 0.33 eV (29% of the mean size) in rev-vdW-DF2, 0.49 (43%) in r²SCAN+rVV10, 0.33 (29%) in optB88-vdW and 0.29 (25%) in RPBE. In rev-vdW-DF2, all of them were too strong. RPBE's error is mostly that of NH₃ and two alkanes, which it binds too weakly or not at all. In rev-vdW-DF2, 7 differences between them of over 0.2 eV (0.61 on average) were 25% off, and 100% had the right sign. So rev-vdW-DF2 missed our pass mark (0.2 eV and 25%, with differences under 50% off and 85% right in sign). Trends between faces are barely tested. No measured case had a halogen, a precursor or a large ligand, or was on Mo or a compound.", "That check is of clean faces. Among spectators only two values were checked, water's binding among O on Ru and CO's barrier to burning among O on Rh (with 0.44 of a layer, against the measured 0.5), and the mean absolute error was 0.18 eV (20% of the mean size) in rev-vdW-DF2, 0.33 (37%) in r²SCAN+rVV10, 0.18 (21%) in optB88-vdW and 0.27 (30%) in RPBE. These are too few for a pass.", "A lower arrangement may exist. A fragment that is no step's reactant has seldom had such a start.", "Of 161 random states and tops on covered faces, a search twice as long from another seed found one lower by over 0.1 eV for 29 (18%), by 1.12 eV at most, and only a higher one for 25. It found one for 1 of the 2 that had none.", "In 14 random cases with no spin in the narrower cells, VASP's r²SCAN+rVV10 gave the saddles' heights over their two ends within 0.008 eV of this program's on average (1.0% of their mean size), and 0.04 eV at worst."], "search": "The learned potential PET-MAD relaxed 56 starts, and then 32 changes to the lowest. The starts brought the free molecule down onto the layer or into a hole in it, or took its poses from the clean face, so a lower form may lie behind a barrier. Some were set aside, as it broke up (9 starts); it left the surface (2 starts). Another learned potential relaxed the lowest again. DFT relaxed 6 of the proposed structures.", "reaction": "H2(g) → H2*", "its_energy_eV": {"covered": {"rev-vdW-DF2": -0.32, "r²SCAN+rVV10": -0.49, "optB88-vdW": -0.24, "RPBE": 0.12, "range": "0.61 eV, 209% of their mean size (0.25 eV without RPBE)", "signs": "differ, but only by RPBE's"}, "clean": {"rev-vdW-DF2": -0.59, "r²SCAN+rVV10": -0.75, "optB88-vdW": -0.52, "RPBE": -0.38}}, "rise_from_the_clean_face_eV": {"rev-vdW-DF2": 0.26, "r²SCAN+rVV10": 0.26, "optB88-vdW": 0.29, "RPBE": 0.5, "range": "0.24 eV, 73% of their mean size (0.03 eV without RPBE)", "signs": "agree"}, "in_rev-vdW-DF2": {"bonded": "H to 1 Rh (×2)", "bonded_on_the_clean_face": "H to 1 Rh (×2)", "bonds_to_the_slab_Å": {"H1–Rh(s)": [1.7], "H2–Rh(s)": [1.7]}, "own_bonds_Å": {"H1–H2": 0.91}, "bader_charge_e": 0.05, "bader_charges_e": {"H1": 0.03, "H2": 0.02}, "work_function_eV": {"the_layer_alone": 5.84, "with_it": 5.72}, "wavenumbers_cm-1": "208 315 410 836 1692 2420", "to_the_nearest_spectators_Å": ["H2–F(l) 2.70", "H2–F(l) 2.72", "H1–F(l) 3.20"], "structure_Å": "H1 0.00 0.00 0.68; H2 0.05 0.90 0.81; Rh(s) 0.75 0.62 -0.71; F(l) -1.20 3.09 1.78; F(l) 0.29 0.44 3.48; F(l) 0.01 -2.90 2.04"}, "notes": ["Some of the clean face's values are from a cell of another width."], "doubts": ["Some of these results are doubtful; see the notes after them."], "notes_on_the_results": {"doubts": ["On PET-MAD 9 of 56 starts of H2* broke up, so it may split where it reaches the slab, as most of those starts put it in a ready hole in the layer. Its state is only the lowest that stayed whole.", "On PET-MAD 13 of 40 starts of H2* on the clean face broke up, so it may split as it lands. Its state is only the lowest that stayed whole."]}, "run_times": ["a search for a fragment's layers with the learned potential PET-MAD (218 atoms): 7,872 s on 16 vCPUs (AMD EPYC).", "anneals by molecular dynamics, and relaxations with a learned potential, and not DFT (176 atoms): 128 s on one shared H100.", "relaxations with a learned potential, and not DFT, 2 runs (176 to 178 atoms): 3 to 5 s each on one shared H100.", "rev-vdW-DF2 relaxation of a slab in our DFT code, 11 runs (176 to 178 atoms): 396 to 1,065 s each on 16 vCPUs (AMD EPYC, Intel Xeon).", "rev-vdW-DF2 single point on a slab in our DFT code, with a search for lower electronic states, 4 runs (176 to 178 atoms): 281 to 2,212 s each on 16 vCPUs (AMD EPYC, Intel Xeon).", "a search for a fragment's poses with the learned potential PET-MAD (122 atoms): 992 s on 16 vCPUs (Intel Xeon).", "a search for a fragment's poses among spectators with the learned potential PET-MAD (178 atoms): 1,743 s on 16 vCPUs (AMD EPYC).", "r²SCAN+rVV10 single point on a slab in our DFT code, with a search for lower electronic states, 3 runs (176 to 178 atoms): 391 to 1,297 s each on 16 vCPUs (AMD EPYC, Intel Xeon).", "optB88-vdW single point on a slab in our DFT code, with a search for lower electronic states, 3 runs (176 to 178 atoms): 144 to 475 s each on 16 vCPUs (AMD EPYC, Intel Xeon).", "RPBE single point on a slab in our DFT code, with a search for lower electronic states, 3 runs (176 to 178 atoms): 105 to 148 s each on 16 vCPUs (AMD EPYC).", "rev-vdW-DF2 force constants of an adsorbate by finite differences in our DFT code (178 atoms): 972 s on 16 vCPUs (Intel Xeon).", "rev-vdW-DF2 relaxation with a molecule's height held in our DFT code, with the learned potential PET-MAD choosing the steps, 2 runs (178 atoms): 410 to 632 s each on 16 vCPUs (AMD EPYC)."]}